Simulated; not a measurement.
{"material": "amorphous As₃₆Ge₂₇Te₃₇", "nominal_atomic_percent": {"As": 36.0, "Ge": 27.0, "Te": 37.0}, "how_its_cells_were_made": "A learned potential (a NEP) cooled 6 melts of about 100 atoms (starting temperature 1200 K) at 0.7 K/ps, under 0.3 GPa, and another, PET-MAD, annealed them. VASP, in r²SCAN+rVV10 without spin, then relaxed each glass's atoms and volume at 0 K. The melts were cooled under a load, which was chosen to bring six trial glasses near their measured densities. So fast a quench leaves more disorder than a real glass has, and the composition may really crystallise or unmix.", "cell": "Number 5 of 6. One cell's values scatter about the glass's.", "atoms_in_the_cell": {"As": 36, "Ge": 27, "Te": 37}, "structure": {"method": "A learned potential's quench, last relaxed in r²SCAN+rVV10 by our DFT code.", "cubic_cell_side_angstrom": 14.478, "positions_angstrom": {"As": [[3.53, 13.29, 14.12], [8.75, 1.03, 5.75], [8.85, 9.42, 13.62], [13.81, 6.58, 5.63], [1.69, 7.0, 6.33], [0.48, 11.3, 7.61], [9.16, 3.03, 10.82], [6.71, 6.77, 1.23], [8.79, 10.32, 1.44], [14.19, 9.43, 9.0], [0.32, 5.76, 3.48], [6.04, 1.17, 9.07], [14.42, 8.45, 0.95], [3.36, 14.36, 1.89], [5.24, 12.79, 4.89], [7.69, 4.48, 9.43], [3.57, 6.94, 1.84], [10.95, 0.02, 5.59], [4.77, 4.95, 7.29], [0.55, 6.64, 13.82], [11.96, 8.57, 8.25], [8.62, 13.46, 11.04], [0.88, 14.23, 1.96], [1.46, 7.87, 2.81], [10.72, 2.14, 2.17], [2.28, 4.82, 7.44], [3.46, 12.22, 3.2], [6.51, 12.86, 8.0], [9.43, 13.89, 8.74], [13.48, 8.86, 4.66], [12.26, 1.35, 3.91], [2.79, 2.34, 10.0], [12.85, 12.23, 6.82], [6.31, 12.55, 10.46], [13.51, 9.67, 11.54], [4.14, 0.26, 10.31]], "Ge": [[10.26, 12.74, 4.06], [7.75, 8.48, 2.73], [11.43, 12.43, 8.86], [13.2, 1.14, 14.02], [4.58, 3.94, 4.11], [9.63, 4.75, 2.61], [10.02, 2.82, 6.86], [11.95, 10.01, 6.23], [11.74, 8.06, 3.05], [7.54, 1.2, 11.05], [5.93, 9.35, 4.31], [12.59, 1.42, 10.09], [11.21, 10.06, 1.63], [8.64, 1.48, 3.36], [0.88, 12.95, 9.42], [2.47, 0.9, 6.2], [1.55, 0.78, 8.56], [10.46, 7.52, 14.22], [1.3, 7.58, 8.65], [13.47, 7.19, 11.92], [5.27, 3.56, 9.33], [7.78, 10.5, 8.24], [4.11, 0.82, 12.74], [1.36, 9.94, 12.34], [7.02, 6.6, 10.69], [10.33, 1.7, 9.12], [5.42, 6.95, 8.64]], "Te": [[0.16, 13.47, 13.75], [5.05, 10.71, 1.68], [7.07, 3.41, 2.66], [9.49, 10.73, 5.55], [6.54, 1.51, 13.44], [12.46, 11.99, 2.92], [2.53, 7.57, 12.46], [12.65, 5.89, 1.9], [4.63, 6.88, 4.29], [6.96, 8.29, 6.86], [6.1, 12.81, 14.46], [0.86, 13.89, 4.86], [1.72, 3.3, 5.35], [6.37, 8.42, 13.74], [6.65, 9.99, 10.65], [3.38, 4.33, 1.67], [5.17, 4.92, 11.63], [1.45, 10.53, 0.4], [2.62, 11.86, 11.04], [3.57, 8.69, 9.31], [0.02, 5.74, 9.99], [11.92, 3.58, 5.24], [4.11, 12.1, 7.18], [13.78, 1.86, 7.87], [8.71, 5.47, 0.09], [10.46, 10.1, 9.71], [9.02, 5.14, 7.3], [10.82, 0.31, 0.29], [13.01, 2.99, 12.14], [9.52, 7.16, 4.19], [2.05, 2.42, 12.54], [4.9, 0.99, 5.21], [10.97, 6.57, 11.77], [8.16, 13.48, 2.61], [13.04, 13.34, 10.86], [11.85, 10.56, 13.67], [0.29, 2.26, 1.34]]}}, "density": {"method": "The volume that VASP's r²SCAN+rVV10 gave after the learned potential's quench.", "known_error": "It was about 4% under the measured density in 32 chalcogenide glasses and films.", "g_per_cm3": 5.13}, "thermal_conductivity": {"method": "Calculated by the harmonic theory of Allen and Feldman, in r²SCAN+rVV10 without spin, by our plane-wave PAW DFT code. That relaxed the cell's atoms again at its volume, to 0.003 eV/Å, and found its force constants by perturbation theory, at 300 eV and Γ. They were interpolated to 4×4×4 wavevectors. The long-ranged forces of the Born charges are left out in this cell, where the filled and empty levels at that k-point, which may be a defect's, lie within 0.5 eV, and the levels there are smeared by 0.05 eV. A mode's diffusivity sums its couplings to the others by the heat flux, and we gave that sum's delta function a Gaussian's standard deviation of 0.37 meV, which is four spacings of the lower half of the modes. The modes have Bose–Einstein statistics, and the structure is frozen at every temperature. Anharmonicity, the long free paths of sound waves, any electrons' heat and a film's interfaces are left out.", "known_error": "It usually reads low, and it failed its check on changes. For about 35 chalcogenide glasses and films at room temperature, it gave a median of about 0.75 of the measured value, and 0.6 to 1.15 for eight in ten. Most bulk selenides read about 0.7, as did Ge₂Sb₂Te₅, the best-measured film, while one laboratory's films and two Te-rich glasses mostly read high. It followed the changes among bulk Ge–Ga–Se glasses, but among like tellurides it did worse than assuming none. Other temperatures are unchecked, and many such glasses soften or crystallise below 600 K.", "at_300_k_w_per_m_k": 0.145, "along_x_y_and_z_at_300_k_w_per_m_k": [0.145, 0.141, 0.149], "by_temperature_w_per_m_k": {"100 K": 0.133, "150 K": 0.14, "200 K": 0.143, "250 K": 0.144, "300 K": 0.145, "400 K": 0.146, "500 K": 0.146, "600 K": 0.146}}, "run_times": ["r²SCAN+rVV10 relaxation, perturbation theory and Allen–Feldman sums in our DFT code (100 atoms): 1,012 s on 16 vCPUs (AMD EPYC)."]}